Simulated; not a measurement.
{"formula": "Ba4Bi2O", "space_group": "I4/mmm", "property": "band gap", "method": {"name": "HSE06, without phonons or spin–orbit coupling, but for the values that name the coupling", "program": "dft", "known_error": "In our tests on 56 compounds of Tl, Pb or Bi, HSE06 without spin–orbit coupling missed the measured gap by 0.5 eV on average, and was usually too wide."}, "notes": ["The change that spin–orbit coupling makes to the gap is from HSE06 made self-consistent with it.", "The gap with the coupling is the one to compare with measurement.", "In our tests on 16 gaps under 4 eV, HSE06 with the coupling was 0.2 eV narrower than measured on average, and it can be 1 eV narrower in an ionic crystal.", "Coordinates of k are in the reciprocal axes of the conventional cell.", "The remaining notes are on the crystal's structure and ground state.", "The ground state's two gaps alone don't show whether spin–orbit coupling has inverted the bands."], "caution": "Some of these results are doubtful; see the notes after them.", "values": {"band_gap_eV": 1.06, "gap_type": "direct", "valence_top_at": "zone-boundary point k = (0, 0, 1)", "conduction_bottom_at": "zone-boundary point k = (0, 0, 1)", "least_direct_gap_eV": 1.06, "band_gap_with_spin_orbit_eV": 0.48, "least_direct_gap_with_spin_orbit_eV": 0.48}, "structure": {"cell": {"a": 5.285, "c": 18.475}, "sites": [["Ba", "4c", 0, 0.5, 0], ["Ba", "4e", 0, 0, 0.1693], ["Bi", "4e", 0, 0, 0.3615], ["O", "2a", 0, 0, 0]], "relaxed_in": "r²SCAN+rVV10", "starting_structure": "a calculated one from the Open Quantum Materials Database"}, "ground_state": {"method": "r²SCAN+rVV10", "program": "dft", "energy_above_hull_meV_per_atom": 0, "band_gap_eV": 0.84, "band_gap_with_spin_orbit_eV": 0.33, "magnetic_order": "none"}, "notes_on_the_results": {"notes": ["In so narrow a gap the coupling may have inverted the bands, which this calculation doesn't check."]}, "run_times": {"this_property": ["HSE06 single point with band energies, 2 runs (7 atoms): 9 s (32 k-points, bands at 1 k-point) and 19 s (75 k-points, bands at 2 k-points) on 16 vCPUs (AMD EPYC).", "HSE06+SOC single point with band energies (7 atoms, 75 k-points, bands at 1 k-point): 1.8 min on 16 vCPUs (AMD EPYC).", "Together these used 36 vCPU-minutes."]}}